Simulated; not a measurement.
{"material": "amorphous Nb₆₁Si₃₉ oxide", "nominal_atomic_percent": {"Nb": 18.46, "O": 69.74, "Si": 11.8}, "how_its_cells_were_made": "The learned potential PET-MAD-S 1.6 cooled 6 melts of about 98 atoms (starting temperature 3500 to 4300 K) at 78 to 95 K/ps, with its pressure corrected to DFT's, to 45% of their starting temperature, and then to 300 K in a few ps. VASP, in r²SCAN+rVV10 without spin, then relaxed each glass's atoms and volume at 0 K. Springs kept the hot anions from pairing. So fast a quench leaves more disorder than a real glass has, and the composition may really crystallise or unmix.", "cell": "Number 3 of 6. One cell's values scatter about the glass's.", "atoms_in_the_cell": {"Nb": 18, "O": 69, "Si": 12}, "structure": {"method": "A learned potential's quench, last relaxed in r²SCAN+rVV10 by our DFT code.", "cubic_cell_side_angstrom": 11.709, "positions_angstrom": {"Nb": [[9.97, 5.78, 0.04], [10.56, 7.54, 3.08], [3.6, 4.23, 9.8], [0.29, 8.85, 0.17], [10.7, 0.27, 1.86], [10.93, 2.79, 6.82], [1.77, 8.28, 6.79], [11.28, 10.22, 5.46], [9.89, 5.47, 7.64], [0.62, 1.34, 4.17], [0.8, 6.4, 9.88], [8.24, 8.34, 5.7], [7.68, 11.17, 0.53], [11.15, 11.58, 10.53], [3.79, 1.82, 3.55], [6.78, 10.15, 9.05], [7.89, 2.94, 11.03], [5.25, 9.45, 6.28]], "O": [[11.12, 1.88, 2.78], [0.14, 9.81, 10.25], [9.92, 6.07, 1.83], [3.79, 7.67, 1.15], [8.98, 11.47, 2.14], [5.57, 5.16, 4.33], [3.9, 5.93, 10.75], [3.74, 8.41, 6.41], [4.22, 3.4, 11.42], [4.17, 5.64, 6.16], [10.11, 4.46, 6.06], [3.96, 3.13, 4.92], [4.94, 0.33, 3.47], [10.79, 7.48, 11.17], [0.99, 0.75, 9.91], [2.87, 2.52, 9.23], [2.49, 0.88, 5.09], [2.71, 5.19, 3.95], [10.81, 3.91, 8.34], [10.25, 11.63, 8.84], [6.65, 4.97, 6.86], [6.86, 3.64, 9.64], [4.93, 5.38, 1.35], [1.84, 7.73, 8.46], [9.33, 3.94, 11.57], [0.26, 2.87, 5.15], [0.41, 6.38, 3.27], [6.67, 3.61, 0.66], [0.74, 2.11, 7.68], [9.43, 9.91, 5.59], [2.55, 0.3, 7.78], [2.69, 7.77, 3.57], [7.51, 1.24, 0.27], [3.94, 9.84, 2.61], [11.67, 5.15, 11.07], [0.01, 11.25, 3.49], [9.15, 7.2, 6.72], [6.41, 10.76, 10.76], [10.61, 1.18, 0.14], [7.57, 8.54, 9.65], [8.37, 5.13, 8.53], [7.15, 9.47, 6.89], [1.63, 9.04, 1.55], [2.11, 1.73, 2.83], [10.62, 8.67, 1.67], [8.79, 1.87, 9.7], [11.47, 8.75, 4.24], [1.94, 5.08, 9.23], [11.49, 0.41, 5.77], [6.33, 6.33, 9.19], [1.44, 6.8, 5.67], [5.97, 7.4, 11.54], [8.87, 7.75, 3.98], [9.15, 10.68, 11.26], [11.12, 6.58, 8.58], [9.38, 1.72, 7.12], [6.46, 10.45, 1.91], [4.34, 11.09, 6.12], [0.04, 10.83, 0.7], [8.33, 6.42, 11.02], [4.89, 4.42, 8.55], [5.14, 9.84, 8.31], [4.62, 2.89, 2.25], [11.68, 9.06, 6.9], [7.66, 11.67, 8.29], [1.58, 7.61, 11.09], [6.37, 7.38, 5.75], [5.87, 9.72, 4.43], [1.85, 10.21, 5.92]], "Si": [[2.77, 11.51, 6.26], [4.03, 4.75, 4.78], [1.82, 1.44, 8.68], [4.63, 6.6, 0.31], [5.12, 3.82, 0.99], [8.99, 0.87, 8.46], [5.35, 10.48, 3.08], [5.79, 5.86, 5.83], [3.02, 8.58, 2.2], [1.79, 6.53, 4.09], [6.59, 4.87, 8.52], [7.06, 7.16, 10.36]]}}, "density": {"method": "The volume that VASP's r²SCAN+rVV10 gave after the learned potential's quench.", "known_error": "It was 4% from the measured density (root mean square) in 45 oxide glasses and dense films.", "g_per_cm3": 3.22}, "thermal_conductivity": {"method": "Calculated by the harmonic theory of Allen and Feldman, in r²SCAN+rVV10 without spin, by our plane-wave PAW DFT code. That relaxed the cell's atoms again at its volume, to 0.003 eV/Å, and found its force constants by perturbation theory, at 500 eV and Γ. They were interpolated to 4×4×4 wavevectors, with the long-ranged forces of the Born charges. A mode's diffusivity sums its couplings to the others by the heat flux, and we gave that sum's delta function a Gaussian's standard deviation of 1.3 meV, which is four spacings of the lower half of the modes. The modes have Bose–Einstein statistics, and the structure is frozen at every temperature. Anharmonicity, the long free paths of sound waves, any electrons' heat and a film's interfaces are left out.", "known_error": "It usually reads low, and it failed its check on films. For about 55 bulk oxide glasses at room temperature, it gave a median 0.8 of the measured value, and 0.65 to 1.1 for eight in ten. About a quarter of those were measured as diffusivities, which we multiplied by our own heat capacities. For 19 oxide and nitride films the median was 0.8 too, but that range was 0.5 to 1.6, and it predicted the changes between one laboratory's films no better than assuming none. In–Zn and In–Ga–Zn oxides read 0.45 to 0.75, and no oxide of Hf or Zr could be checked. Other temperatures are nearly unchecked, and the cold values can be much lower still, as Si₃N₄'s was at 100 K.", "cautions": ["Some of these results are doubtful; see the notes after them."], "at_300_k_w_per_m_k": 0.654, "along_x_y_and_z_at_300_k_w_per_m_k": [0.677, 0.638, 0.646], "by_temperature_w_per_m_k": {"100 K": 0.352, "150 K": 0.467, "200 K": 0.548, "250 K": 0.608, "300 K": 0.654, "400 K": 0.716, "500 K": 0.754, "600 K": 0.778}, "notes_on_the_results": {"cautions": ["In this cell, some interpolated modes away from Γ are imaginary, and are left out."]}}, "dielectric_response": {"method": "Perturbation theory in r²SCAN+rVV10 by our DFT code, on a shifted 2×2×2 mesh, with the ions' part from the harmonic modes at Γ. One soft mode can dominate that part in a cell.", "known_error": "These weren't themselves checked against measurements. In 356 oxide cells both constants were a median 2% above those of a method in VASP, whose static constant erred by about 25% against measured oxides. That one was 1.6 to 1.8 times too high for five of nine films with much La or Zr, and only 0.4 to 0.6 of the four highest measured constants, those of Nb₂O₅, SrTa₂O₆, LaLuO₃ and a bismuth borate.", "electronic_dielectric_constant": 3.21, "static_dielectric_constant": 12.8, "mean_born_charges_e": {"Nb": 5.51, "O": -2.1, "Si": 3.84}}, "run_times": ["r²SCAN+rVV10 relaxation, perturbation theory with a field and Allen–Feldman sums in our DFT code (99 atoms): 566 s on 16 vCPUs (AMD EPYC)."]}